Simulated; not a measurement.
{"formula": "K2MnH5", "space_group": "P4/mmm", "property": "altermagnetism and spin splitting", "method": {"name": "r²SCAN", "program": "dft", "known_error": "Its classing of a given order agreed with a second analysis for all 137 antiferromagnets in our tests, so it is as sure as the calculated order and structure."}, "notes": ["The remaining notes are on the crystal's structure and ground state.", "r²SCAN can choose the wrong magnetic order, or give one to a crystal that really has none."], "caution": "The crystal's structure or ground state is in some doubt; see the notes after the results.", "values": {"is_altermagnet": false, "largest_spin_moment_within_a_sphere_μB": 2.83}, "structure": {"cell": {"a": 5.76, "c": 3.892}, "sites": [["K", "2e", 0, 0.5, 0.5], ["Mn", "1a", 0, 0, 0], ["H", "1b", 0, 0, 0.5], ["H", "4j", 0.2077, 0.2077, 0]], "relaxed_in": "r²SCAN", "starting_structure": "a calculated one, made by putting other elements into a structure from the Materials Project or the Crystallography Open Database and relaxing it with the learned potential PET-OMat"}, "ground_state": {"method": "r²SCAN", "program": "dft", "energy_above_hull_meV_per_atom": 9, "magnetic_order": "antiferromagnetic"}, "notes_on_the_results": {"notes": ["In the calculated order, spins are opposed in all of the Mn–Mn pairs at 3.89 Å. The real crystal's pattern can be another.", "It isn't an altermagnet, since a translation takes one spin's atoms to the other's, which makes the two spins' bands the same at every k-point. None of the orders that were searched is one.", "The remaining notes are on the crystal's structure and ground state.", "In rougher runs, whose k-points may differ, another magnetic order lies only 1.0 meV per Mn above the one that is given, and has a gap in r²SCAN that is about 0.6 eV narrower.", "Without a U, the gap in r²SCAN of a compound with moments on an open d shell can be several times too narrow."]}}